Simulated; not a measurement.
{"series": "Loss of Me-amd from M(Me-amd)3 as a radical, in the gas", "what_changes": "the central atom, M", "about": "These values are gathered from the members' own records, and the series may have further members that aren't given here. A pair of members is compared in the methods that have both. The methods disagree on it if two put it in opposite orders, each by more than any stated margin, and it's otherwise too close to tell if one is within that margin. Signs are counted likewise. A percentage is null where the mean size is within the margin. Agreement between methods doesn't show that they're right.", "quantities": [{"quantity": "the reaction's enthalpy at 298 K, in kJ/mol", "methods_and_checks": [{"for": ["Sc(Me-amd)3", "Y(Me-amd)3", "La(Me-amd)3", "Cr(Me-amd)3", "Mo(Me-amd)3", "Fe(Me-amd)3", "Ru(Me-amd)3", "Co(Me-amd)3", "Rh(Me-amd)3", "Ir(Me-amd)3"], "about": "Single points, in Gaussian bases, on PBE0-D3(BJ) structures, with shared vibrational and spin–orbit terms. CCSD(T) is in a triple-zeta basis, with MP2's correction to quadruple zeta. A member may never have been made. The check that follows covers only the members that are marked as within it. On 30 measured transition metals' bond enthalpies (nearly all to F, Cl or methyl, and none of them to Zr or Hf), ωB97M-V is off by a mean of 18 kJ/mol (4.8%), and passes the marks that were set beforehand."}, {"for": ["Al(Me-amd)3", "Ga(Me-amd)3", "In(Me-amd)3"], "about": "Single points, in Gaussian bases, on PBE0-D3(BJ) structures, with shared vibrational and spin–orbit terms. CCSD(T) is in a triple-zeta basis, with MP2's correction to quadruple zeta. A member may never have been made. The check that follows covers only the members that are marked as within it. On 36 measured main-group bond enthalpies (nearly all to H, halogens or alkyls, and none of them to Ga or In), ωB97M-V is off by a mean of 10 kJ/mol (3.1%), and passes the marks that were set beforehand."}], "members": [{"member": "Sc(Me-amd)3", "ωB97M-V": 453.5, "PBE0-D3(BJ)": 436.9, "r²SCAN-D4": 431.1, "ωB97M(2)": 465.8}, {"member": "Y(Me-amd)3", "ωB97M-V": 483.8, "PBE0-D3(BJ)": 455.4, "r²SCAN-D4": 446.5, "ωB97M(2)": 478.8}, {"member": "La(Me-amd)3", "ωB97M-V": 456.3, "PBE0-D3(BJ)": 430.1, "r²SCAN-D4": 419.2, "ωB97M(2)": 450.6}, {"member": "Cr(Me-amd)3", "ωB97M-V": 269.3, "PBE0-D3(BJ)": 257.0, "r²SCAN-D4": 290.5, "ωB97M(2)": 292.8}, {"member": "Mo(Me-amd)3", "ωB97M-V": 343.9, "PBE0-D3(BJ)": 326.6, "r²SCAN-D4": 331.3, "ωB97M(2)": 354.9}, {"member": "Fe(Me-amd)3", "note": "The methods disagree on the spin of Fe(Me-amd)3: the doublet is lower in r²SCAN-D4 and ωB97M(2). Every value is for the sextet. The methods disagree on the spin of Fe(Me-amd)2: the triplet is lower in ωB97M(2). Every value is for the quintet.", "ωB97M-V": 171.7, "PBE0-D3(BJ)": 176.7, "r²SCAN-D4": 209.7, "ωB97M(2)": 180.5}, {"member": "Ru(Me-amd)3", "ωB97M-V": 263.9, "PBE0-D3(BJ)": 268.0, "r²SCAN-D4": 272.9, "ωB97M(2)": 295.1}, {"member": "Co(Me-amd)3", "note": "Without the double hybrid the functionals' values of the reaction energy still span 61 kJ/mol, and no CCSD(T) decides between them. The methods disagree on the spin of Co(Me-amd)2: the doublet is lower in r²SCAN-D4 and ωB97M(2). Every value is for the quartet. Its own record has more doubts.", "ωB97M-V": 169.1, "PBE0-D3(BJ)": 157.3, "r²SCAN-D4": 218.4, "ωB97M(2)": 262.1}, {"member": "Rh(Me-amd)3", "ωB97M-V": 235.6, "PBE0-D3(BJ)": 232.5, "r²SCAN-D4": 232.4, "ωB97M(2)": 258.6}, {"member": "Ir(Me-amd)3", "ωB97M-V": 269.4, "PBE0-D3(BJ)": 264.0, "r²SCAN-D4": 248.9, "ωB97M(2)": 287.8}, {"member": "Al(Me-amd)3", "ωB97M-V": 473.9, "PBE0-D3(BJ)": 440.0, "r²SCAN-D4": 429.7, "ωB97M(2)": 464.8}, {"member": "Ga(Me-amd)3", "ωB97M-V": 357.1, "PBE0-D3(BJ)": 342.7, "r²SCAN-D4": 332.9, "ωB97M(2)": 364.2}, {"member": "In(Me-amd)3", "ωB97M-V": 326.6, "PBE0-D3(BJ)": 309.1, "r²SCAN-D4": 300.4, "ωB97M(2)": 332.9}], "agreement": {"margin": 4.0, "all methods": {"on_each_member's_sign": {"agree": 13, "disagree": 0}, "on_each_pair's_order": {"agree": 70, "disagree": 4, "too_close_to_tell": 4}}, "PBE0-D3(BJ) against ωB97M-V": {"on_each_member's_sign": {"agree": 13, "disagree": 0}, "on_each_pair's_order": {"agree": 72, "disagree": 1, "too_close_to_tell": 5}, "mean_difference": -13.7, "mean_absolute_difference_as_percent_of_the_mean_size": 4.6, "mean_absolute_difference_in_changes_between_members_as_percent_of_their_mean_size": 10.6}, "r²SCAN-D4 against ωB97M-V": {"on_each_member's_sign": {"agree": 13, "disagree": 0}, "on_each_pair's_order": {"agree": 72, "disagree": 1, "too_close_to_tell": 5}, "mean_difference": -8.48, "mean_absolute_difference_as_percent_of_the_mean_size": 8.1, "mean_absolute_difference_in_changes_between_members_as_percent_of_their_mean_size": 26.0}, "ωB97M(2) against ωB97M-V": {"on_each_member's_sign": {"agree": 13, "disagree": 0}, "on_each_pair's_order": {"agree": 71, "disagree": 1, "too_close_to_tell": 6}, "mean_difference": 16.5, "mean_absolute_difference_as_percent_of_the_mean_size": 6.0, "mean_absolute_difference_in_changes_between_members_as_percent_of_their_mean_size": 19.4}}}]}